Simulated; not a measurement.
{"formula": "CaAlF5", "space_group": "P2_1/c", "property": "infrared spectrum", "method": {"name": "r²SCAN, from the harmonic vibrations at Γ and the Born charges", "program": "dft", "known_error": "In our tests of r²SCAN on 200 measured infrared and Raman lines of 41 crystals, half of the frequencies were within 1.6% and nine in ten within 7%, soft ones worst, but no intensity was compared with a measurement."}, "notes": ["By symmetry, the optical modes are 21Ag + 21Bg, seen in Raman spectra alone; and 20Au + 19Bu, seen in infrared spectra alone.", "Only a few kinds of bond are examined in naming a mode's motion, so it may also stretch others.", "The lines are at their harmonic, transverse frequencies. Stability away from Γ wasn't calculated. Intensities are areas, averaged over directions and for a mole of the formula as it's written. A relative one has the largest as 100, and is null where symmetry forbids the line. Brackets give the direction of the field that is absorbed. Only the main shares of the kinetic energy are given.", "The remaining notes are on the crystal's structure and ground state.", "The gap of a halide in r²SCAN is typically 25 to 35% too narrow, by our tests."], "caution": "Some of these results are doubtful; see the notes after them.", "values": {"infrared_active_lines": 39, "strongest_line_cm-1": 649, "its_intensity_km_per_mol": 454, "total_intensity_km_per_mol": 2281, "highest_polar_longitudinal_frequency_cm-1": 766, "lines": [{"frequency_cm-1": 60, "symmetry": "Bg", "relative_intensity": null, "raman_active": true, "kinetic_energy": "F 96%"}, {"frequency_cm-1": 60, "symmetry": "Au (∥ b)", "relative_intensity": 2, "raman_active": false, "kinetic_energy": "F 95%"}, {"frequency_cm-1": 73, "symmetry": "Ag", "relative_intensity": null, "raman_active": true, "kinetic_energy": "F 97%"}, {"frequency_cm-1": 89, "symmetry": "Bu (⊥ b)", "relative_intensity": 0, "raman_active": false, "kinetic_energy": "F 97%"}, {"frequency_cm-1": 106, "symmetry": "Bg", "relative_intensity": null, "raman_active": true, "kinetic_energy": "F 85%"}, {"frequency_cm-1": 110, "symmetry": "Ag", "relative_intensity": null, "raman_active": true, "kinetic_energy": "F 77%, Al 22%"}, {"frequency_cm-1": 114, "symmetry": "Ag", "relative_intensity": null, "raman_active": true, "kinetic_energy": "F 88%"}, {"frequency_cm-1": 115, "symmetry": "Au (∥ b)", "relative_intensity": 0, "raman_active": false, "kinetic_energy": "F 97%"}, {"frequency_cm-1": 119, "symmetry": "Bg", "relative_intensity": null, "raman_active": true, "kinetic_energy": "F 58%, Ca 30%"}, {"frequency_cm-1": 126, "symmetry": "Bu (⊥ b)", "relative_intensity": 0, "raman_active": false, "kinetic_energy": "F 96%"}, {"frequency_cm-1": 138, "symmetry": "Au (∥ b)", "relative_intensity": 0, "raman_active": false, "kinetic_energy": "Ca 73%, F 27%"}, {"frequency_cm-1": 138, "symmetry": "Ag", "relative_intensity": null, "raman_active": true, "kinetic_energy": "F 63%, Ca 20%, Al 17%"}, {"frequency_cm-1": 150, "symmetry": "Ag", "relative_intensity": null, "raman_active": true, "kinetic_energy": "F 69%, Ca 20%"}, {"frequency_cm-1": 159, "symmetry": "Au (∥ b)", "relative_intensity": 0, "raman_active": false, "kinetic_energy": "F 96%"}, {"frequency_cm-1": 162, "symmetry": "Bg", "relative_intensity": null, "raman_active": true, "kinetic_energy": "F 48%, Ca 44%"}, {"frequency_cm-1": 165, "symmetry": "Ag", "relative_intensity": null, "raman_active": true, "kinetic_energy": "Ca 57%, F 42%"}, {"frequency_cm-1": 166, "symmetry": "Bu (⊥ b)", "relative_intensity": 11, "raman_active": false, "kinetic_energy": "F 64%, Ca 30%"}, {"frequency_cm-1": 170, "symmetry": "Bg", "relative_intensity": null, "raman_active": true, "kinetic_energy": "F 87%"}, {"frequency_cm-1": 180, "symmetry": "Bu (⊥ b)", "relative_intensity": 4, "raman_active": false, "kinetic_energy": "F 83%"}, {"frequency_cm-1": 182, "symmetry": "Au (∥ b)", "relative_intensity": 0, "raman_active": false, "kinetic_energy": "F 88%"}, {"frequency_cm-1": 186, "symmetry": "Bg", "relative_intensity": null, "raman_active": true, "kinetic_energy": "F 75%, Al 17%"}, {"frequency_cm-1": 209, "symmetry": "Bu (⊥ b)", "relative_intensity": 14, "raman_active": false, "kinetic_energy": "F 71%, Ca 29%"}, {"frequency_cm-1": 213, "symmetry": "Ag", "relative_intensity": null, "raman_active": true, "kinetic_energy": "F 62%, Ca 35%"}, {"frequency_cm-1": 214, "symmetry": "Au (∥ b)", "relative_intensity": 14, "raman_active": false, "kinetic_energy": "Ca 80%, F 20%"}, {"frequency_cm-1": 228, "symmetry": "Ag", "relative_intensity": null, "raman_active": true, "kinetic_energy": "F 88%"}, {"frequency_cm-1": 233, "symmetry": "Au (∥ b)", "relative_intensity": 8, "raman_active": false, "kinetic_energy": "F 91%"}, {"frequency_cm-1": 236, "symmetry": "Bg", "relative_intensity": null, "raman_active": true, "kinetic_energy": "F 53%, Ca 45%"}, {"frequency_cm-1": 237, "symmetry": "Bu (⊥ b)", "relative_intensity": 2, "raman_active": false, "kinetic_energy": "F 94%"}, {"frequency_cm-1": 242, "symmetry": "Bg", "relative_intensity": null, "raman_active": true, "kinetic_energy": "F 81%, Ca 18%"}, {"frequency_cm-1": 244, "symmetry": "Ag", "relative_intensity": null, "raman_active": true, "kinetic_energy": "F 72%, Ca 16%"}, {"frequency_cm-1": 246, "symmetry": "Bu (⊥ b)", "relative_intensity": 13, "raman_active": false, "kinetic_energy": "F 59%, Ca 40%"}, {"frequency_cm-1": 252, "symmetry": "Ag", "relative_intensity": null, "raman_active": true, "kinetic_energy": "F 76%, Ca 23%"}, {"frequency_cm-1": 253, "symmetry": "Au (∥ b)", "relative_intensity": 30, "raman_active": false, "kinetic_energy": "Ca 50%, F 46%"}, {"frequency_cm-1": 265, "symmetry": "Bu (⊥ b)", "relative_intensity": 3, "raman_active": false, "kinetic_energy": "F 42%, Al 38%, Ca 21%"}, {"frequency_cm-1": 268, "symmetry": "Bg", "relative_intensity": null, "raman_active": true, "kinetic_energy": "F 78%, Ca 19%"}, {"frequency_cm-1": 271, "symmetry": "Au (∥ b)", "relative_intensity": 3, "raman_active": false, "kinetic_energy": "F 85%"}, {"frequency_cm-1": 275, "symmetry": "Bu (⊥ b)", "relative_intensity": 25, "raman_active": false, "kinetic_energy": "Ca 55%, F 45%"}, {"frequency_cm-1": 284, "symmetry": "Bg", "relative_intensity": null, "raman_active": true, "kinetic_energy": "F 56%, Ca 41%"}, {"frequency_cm-1": 284, "symmetry": "Ag", "relative_intensity": null, "raman_active": true, "kinetic_energy": "Ca 75%, F 19%"}, {"frequency_cm-1": 307, "symmetry": "Bg", "relative_intensity": null, "raman_active": true, "kinetic_energy": "F 83%"}, {"frequency_cm-1": 313, "symmetry": "Au (∥ b)", "relative_intensity": 0, "raman_active": false, "kinetic_energy": "F 96%"}, {"frequency_cm-1": 317, "symmetry": "Bg", "relative_intensity": null, "raman_active": true, "kinetic_energy": "F 76%, Ca 23%"}, {"frequency_cm-1": 322, "symmetry": "Au (∥ b)", "relative_intensity": 0, "raman_active": false, "kinetic_energy": "F 77%, Ca 20%"}, {"frequency_cm-1": 329, "symmetry": "Ag", "relative_intensity": null, "raman_active": true, "kinetic_energy": "F 95%"}, {"frequency_cm-1": 331, "symmetry": "Ag", "relative_intensity": null, "raman_active": true, "kinetic_energy": "F 55%, Al 43%"}, {"frequency_cm-1": 334, "symmetry": "Bu (⊥ b)", "relative_intensity": 12, "raman_active": false, "kinetic_energy": "F 79%, Ca 17%"}, {"frequency_cm-1": 337, "symmetry": "Bu (⊥ b)", "relative_intensity": 98, "raman_active": false, "kinetic_energy": "F 60%, Al 30%"}, {"frequency_cm-1": 356, "symmetry": "Bg", "relative_intensity": null, "raman_active": true, "kinetic_energy": "F 93%"}, {"frequency_cm-1": 357, "symmetry": "Au (∥ b)", "relative_intensity": 0, "raman_active": false, "kinetic_energy": "F 90%"}, {"frequency_cm-1": 363, "symmetry": "Ag", "relative_intensity": null, "raman_active": true, "kinetic_energy": "F 95%"}, {"frequency_cm-1": 363, "symmetry": "Au (∥ b)", "relative_intensity": 0, "raman_active": false, "kinetic_energy": "F 78%, Al 20%"}, {"frequency_cm-1": 373, "symmetry": "Bu (⊥ b)", "relative_intensity": 2, "raman_active": false, "kinetic_energy": "F 71%, Al 29%"}, {"frequency_cm-1": 375, "symmetry": "Bu (⊥ b)", "relative_intensity": 0, "raman_active": false, "kinetic_energy": "F 94%"}, {"frequency_cm-1": 391, "symmetry": "Bg", "relative_intensity": null, "raman_active": true, "kinetic_energy": "F 69%, Al 16%"}, {"frequency_cm-1": 401, "symmetry": "Ag", "relative_intensity": null, "raman_active": true, "kinetic_energy": "F 68%, Al 26%"}, {"frequency_cm-1": 406, "symmetry": "Ag", "relative_intensity": null, "raman_active": true, "kinetic_energy": "F 70%, Al 19%"}, {"frequency_cm-1": 411, "symmetry": "Bu (⊥ b)", "relative_intensity": 7, "raman_active": false, "kinetic_energy": "F 83%"}, {"frequency_cm-1": 413, "symmetry": "Au (∥ b)", "relative_intensity": 3, "raman_active": false, "kinetic_energy": "F 94%"}, {"frequency_cm-1": 417, "symmetry": "Au (∥ b)", "relative_intensity": 0, "raman_active": false, "kinetic_energy": "F 82%, Al 17%", "motion": "stretches Al–F"}, {"frequency_cm-1": 423, "symmetry": "Bg", "relative_intensity": null, "raman_active": true, "kinetic_energy": "F 81%, Al 17%"}, {"frequency_cm-1": 429, "symmetry": "Bu (⊥ b)", "relative_intensity": 5, "raman_active": false, "kinetic_energy": "F 67%, Al 24%"}, {"frequency_cm-1": 436, "symmetry": "Bg", "relative_intensity": null, "raman_active": true, "kinetic_energy": "F 91%", "motion": "stretches Al–F"}, {"frequency_cm-1": 438, "symmetry": "Au (∥ b)", "relative_intensity": 3, "raman_active": false, "kinetic_energy": "F 60%, Al 27%"}, {"frequency_cm-1": 442, "symmetry": "Bg", "relative_intensity": null, "raman_active": true, "kinetic_energy": "F 85%", "motion": "stretches Al–F"}, {"frequency_cm-1": 443, "symmetry": "Ag", "relative_intensity": null, "raman_active": true, "kinetic_energy": "F 80%", "motion": "stretches Al–F"}, {"frequency_cm-1": 530, "symmetry": "Bg", "relative_intensity": null, "raman_active": true, "kinetic_energy": "Al 83%, F 16%", "motion": "stretches Al–F"}, {"frequency_cm-1": 531, "symmetry": "Bu (⊥ b)", "relative_intensity": 26, "raman_active": false, "kinetic_energy": "F 90%", "motion": "stretches Al–F"}, {"frequency_cm-1": 531, "symmetry": "Ag", "relative_intensity": null, "raman_active": true, "kinetic_energy": "F 90%", "motion": "stretches Al–F"}, {"frequency_cm-1": 532, "symmetry": "Au (∥ b)", "relative_intensity": 2, "raman_active": false, "kinetic_energy": "Al 79%, F 20%", "motion": "stretches Al–F"}, {"frequency_cm-1": 553, "symmetry": "Bu (⊥ b)", "relative_intensity": 27, "raman_active": false, "kinetic_energy": "F 71%, Al 22%", "motion": "stretches Al–F"}, {"frequency_cm-1": 555, "symmetry": "Ag", "relative_intensity": null, "raman_active": true, "kinetic_energy": "F 85%", "motion": "stretches Al–F"}, {"frequency_cm-1": 588, "symmetry": "Au (∥ b)", "relative_intensity": 0, "raman_active": false, "kinetic_energy": "F 87%", "motion": "stretches Al–F"}, {"frequency_cm-1": 595, "symmetry": "Bg", "relative_intensity": null, "raman_active": true, "kinetic_energy": "F 81%, Al 17%", "motion": "stretches Al–F"}, {"frequency_cm-1": 649, "symmetry": "Au (∥ b)", "relative_intensity": 100, "raman_active": false, "kinetic_energy": "Al 50%, F 49%", "motion": "stretches Al–F"}, {"frequency_cm-1": 651, "symmetry": "Ag", "relative_intensity": null, "raman_active": true, "kinetic_energy": "Al 51%, F 48%", "motion": "stretches Al–F"}, {"frequency_cm-1": 656, "symmetry": "Ag", "relative_intensity": null, "raman_active": true, "kinetic_energy": "F 62%, Al 38%", "motion": "stretches Al–F"}, {"frequency_cm-1": 660, "symmetry": "Bg", "relative_intensity": null, "raman_active": true, "kinetic_energy": "F 64%, Al 34%", "motion": "stretches Al–F"}, {"frequency_cm-1": 660, "symmetry": "Bu (⊥ b)", "relative_intensity": 16, "raman_active": false, "kinetic_energy": "F 55%, Al 45%", "motion": "stretches Al–F"}, {"frequency_cm-1": 663, "symmetry": "Bu (⊥ b)", "relative_intensity": 69, "raman_active": false, "kinetic_energy": "F 62%, Al 36%", "motion": "stretches Al–F"}, {"frequency_cm-1": 668, "symmetry": "Au (∥ b)", "relative_intensity": 0, "raman_active": false, "kinetic_energy": "F 63%, Al 37%", "motion": "stretches Al–F"}, {"frequency_cm-1": 754, "symmetry": "Bg", "relative_intensity": null, "raman_active": true, "kinetic_energy": "Al 56%, F 44%", "motion": "stretches Al–F"}]}, "structure": {"cell": {"a": 5.334, "b": 9.83, "c": 7.305, "beta": 109.8}, "sites": [["Ca", "4e", 0.0297, 0.0199, 0.2552], ["Al", "4e", 0.3952, 0.247, 0.5996], ["F", "4e", 0.1182, 0.1265, 0.5562], ["F", "4e", 0.1518, 0.1184, 0.0089], ["F", "4e", 0.3418, 0.6383, 0.3616], ["F", "4e", 0.3634, 0.212, 0.341], ["F", "4e", 0.3879, 0.6092, 0.8159]], "relaxed_in": "r²SCAN", "starting_structure": "a calculated one from the Materials Project"}, "ground_state": {"method": "r²SCAN", "program": "dft", "energy_above_hull_meV_per_atom": 7, "magnetic_order": "none"}, "notes_on_the_results": {"notes": ["The second strongest line, at 337 cm⁻¹, is 98% as strong as the strongest, so a small error could make them change places.", "The Born charges, as means over directions and each element's atoms, are 2.34 for Ca, 2.93 for Al and −1.05 for F. A line's dipole needn't follow from the mean Born charges, since their principal values run from −1.60 to −0.70 for F."]}, "run_times": {"this_property": ["r²SCAN DFPT Γ-point phonons, permittivity and Born charges with their ground state (28 atoms, 36 k-points, further k-points of its own for the field's response): 82 s on 16 vCPUs (AMD EPYC)."]}}